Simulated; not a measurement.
{"film": "amorphous In–Ga–Zn oxide (In:Ga:Zn = 5:1:6)", "defect": "one added H", "method": "Plane-wave PAW DFT in VASP 6.6.1, with the potentials In_d, Ga_d_GW, Zn, O and H, at 450 eV, in a periodic amorphous cell of about 72 metal atoms, made self-consistent at the one k-point (¼, ¼, ¼). Each run begins with a rough one in PBEsol, which in a charged cell gives a BRMIX warning, as it starts from neutral atoms. Every run is a single point at a structure that r²SCAN relaxed in our DFT code, in a cell that a learned potential had quenched. A defect's structure is a minimum from a search about one site. It needn't be the lowest there, nor its charge the stable one. The cell has one defect for about 100 O, and a uniform background cancels any charge. Its O are matched to the perfect film's by the least movement, which also names any vacant site, and a distance from the defect is from the nearest of that site and its H. r²SCAN and LAK are meta-GGAs, and HSE06 is a screened hybrid. A quadrupole coupling, as NMR sees it, is C_Q = eQV_zz/h, where V_zz is the largest principal value in size of the electric field gradient at the nucleus, with the atoms at rest and no spin. η is that tensor's asymmetry, from 0 to 1, and near 1 the sign of C_Q means little. Q is 2.85783 for ²H, −25.58 for ¹⁷O, 772 for ¹¹⁵In, 107 for ⁷¹Ga and 122 for ⁶⁷Zn, in mb (Pyykkö, Mol. Phys. 116, 1328, 2018), the last good to 8%. The cores are frozen, so their polarisation is left out. The atoms described are any H, any hydroxyl's O, the nearest metal to any H on metal and, where electrons are trapped, the nearby metal or pair of metals whose spheres gain most s electrons in r²SCAN. Beside an H, those must also match the metals that hold the electrons in our DFT code. If that leaves no O or no metal, the most changed one is added, which is that within 4 Å whose 1s level the defect moves most, up or down. In, Ga and Zn count as bonded to O within 2.65, 2.35 and 2.5 Å, and to H within 2.45, 2.2 and 2.25, and H to O within 1.3.", "film's_making": "The film is modelled by 7 cubic, periodic and stoichiometric cells of 162 atoms, with no surface and no hydrogen of their own. A learned potential cooled each from a melt, at 10 K/ps from 1,900 to 700 K, at no pressure. 1 more of this film's cells was dropped for beginning to crystallise. r²SCAN relaxed the cells to zero pressure, though a cube keeps a shear stress of about 1 GPa, and aged them: it put a vacancy (neutral, and +2) or a proton at each O, or a hydride beside each metal atom, relaxed, undid that and relaxed again, and kept any form that was over 0.04 eV lower with no O–O or metal–metal bond. A wider search can still find lower ones. A sputtered or ALD film isn't made so, and its structure may differ.", "known_errors": "Against PySCF's r²SCAN with all electrons in 11 small molecules, the gradients at In, Ga and Zn were on average 10 to 12% too small with the usual potentials, and 2 to 4% with semicore ones, which free the next s and p shells. With either they were about 4% too small at O, and 3% too large at H. In four cells of amorphous InGaZnO₄, semicore potentials raised In's by 10%, Ga's by 9% and Zn's by 4%. No value here is corrected for that. In five defects' cells with the usual potentials, a cutoff of 600 eV or four k-points moved an element's in r²SCAN by under 1% on average. No larger cell was tried, and no second code has repeated a film.", "lab_check": "Against seven measured couplings of Zn, Ga and O in crystalline oxides and hydroxides, r²SCAN's median miss was 20%, which misses our bar of 15%, LAK's 20% and HSE06's 18%. r²SCAN's were 20 to 26% too small at three Ga, 43% at the one Zn, and up to 17% too large at three O. With semicore potentials, which we tried afterwards, its median miss was 18%. We found none at In or H, or in a film.", "series": "Quadrupole couplings: added H atoms in amorphous In–Ga–Zn oxide (In:Ga:Zn = 5:1:6)", "cell": {"name": "cell 3, site 131", "atoms_with_no_defect": "In30 Ga6 Zn36 O90", "side_Å": 12.78, "film's_density_g/cm³": 6.14}, "charge": "−1", "hydrogen_is": "a hydroxyl", "atoms_within_4_Å_of_the_defect_or_described_below,_by_their_numbers_in_this_cell,_xyz_in_Å": "H 162: 0.00 0.00 0.00; O 90: 0.74 -0.52 0.38; O 151: -1.53 1.03 0.29; Zn 69: 1.10 1.01 1.74; Zn 44: -0.61 -2.17 0.70; O 145: -1.37 -1.61 -1.19; Zn 58: 2.70 -0.33 -0.45; Zn 51: 0.81 1.28 -2.36; In 0: -2.32 0.43 -1.55; Zn 64: 0.25 -1.61 -2.34; Zn 48: -0.80 2.81 0.34; O 103: 1.80 -0.44 -2.33; O 157: 0.72 2.72 -1.09; O 131: -2.09 -1.49 1.88; O 134: 2.87 1.20 0.86; O 96: 0.43 -0.03 3.22; In 7: -2.31 0.71 2.19; O 147: 0.24 2.74 1.92; O 76: -0.99 1.14 -3.00; O 99: 0.86 -3.00 1.81; Zn 38: 2.48 2.81 -0.21; Zn 62: 1.13 -1.77 3.53; Zn 61: 2.63 -3.45 4.35", "about_this_form": ["In r²SCAN this form's highest filled level lies over the conduction edge or within 0.3 eV of it, so in a larger cell the band may take its electrons.", "Its H is bonded as at charge +1, and metals nearby trap the two further electrons. Except in Ga-rich films with no In, such forms nearly always lie over their site's form at +1 in HSE06, even with the Fermi level at the conduction edge.", "The film doesn't go back once this defect is undone, so its changes include a lasting rearrangement."], "nuclei": [{"nucleus": "²H of atom 162", "is": "a hydroxyl's H", "neighbours_(and_how_many_O_each_metal_has)": "nearest O at 0.978 and 1.87 Å; its O has Zn at 2.08 Å (4 O), Zn at 2.13 Å (5 O), Zn at 2.16 Å (5 O)", "C_Q_MHz": {"r²SCAN": 0.256, "LAK": 0.255, "HSE06": 0.258}, "η": {"r²SCAN": 0.04, "LAK": 0.05, "HSE06": 0.04}}, {"nucleus": "¹⁷O of atom 90", "is": "a hydroxyl's O", "neighbours_(and_how_many_O_each_metal_has)": "Zn at 2.08 Å (4 O), Zn at 2.13 Å (5 O), Zn at 2.16 Å (5 O); H at 0.978 Å", "from_the_defect_Å": 0.98, "in_the_perfect_film": "Ga at 1.88 Å (4 O), Zn at 1.92 Å (4 O), Zn at 1.94 Å (4 O), In at 2.53 Å (6 O)", "moved_from_there_Å": 2.73, "in_the_perfect_film_in_r²SCAN": {"C_Q_MHz": 3.28, "η": 0.52}, "C_Q_MHz": {"r²SCAN": -5.29, "LAK": -5.68, "HSE06": -5.37}, "η": {"r²SCAN": 0.42, "LAK": 0.37, "HSE06": 0.43}}, {"nucleus": "⁶⁷Zn of atom 62", "is": "a metal with a share of the trapped electrons", "neighbours": "O at 1.91, 2.12 and 2.13 Å; nearest metal Zn at 2.39 Å", "from_the_defect_Å": 4.11, "in_the_perfect_film": "O at 1.87, 1.94, 2.05 and 2.11 Å; nearest metal Zn at 2.82 Å", "moved_from_there_Å": 0.4, "s_electrons_gained_in_r²SCAN": 0.08, "in_the_perfect_film_in_r²SCAN": {"C_Q_MHz": -20.6, "η": 0.61}, "C_Q_MHz": {"r²SCAN": -23.0, "LAK": -23.7, "HSE06": -24.2}, "η": {"r²SCAN": 0.3, "LAK": 0.33, "HSE06": 0.32}}, {"nucleus": "⁶⁷Zn of atom 61", "is": "a metal with a share of the trapped electrons", "neighbours": "O at 1.96, 1.98 and 2.01 Å; nearest metal Zn at 2.39 Å", "from_the_defect_Å": 6.14, "in_the_perfect_film": "O at 1.93, 1.93, 1.98 and 1.99 Å; nearest metal Zn at 2.82 Å", "moved_from_there_Å": 0.21, "s_electrons_gained_in_r²SCAN": 0.06, "in_the_perfect_film_in_r²SCAN": {"C_Q_MHz": 21.9, "η": 0.62}, "C_Q_MHz": {"r²SCAN": 11.1, "LAK": 11.3, "HSE06": 11.5}, "η": {"r²SCAN": 0.49, "LAK": 0.52, "HSE06": 0.54}}], "other_atoms_within_4_Å": {"columns": "the atom (and its neighbours), its distance from the defect in Å, C_Q in MHz in the perfect film in r²SCAN, the same here in r²SCAN, LAK and HSE06, and η here in r²SCAN", "rows": ["O 151 (In2Zn, was In2Zn2) 1.87 -2.79 -3.97 -3.73 -4.22 0.96", "Zn 69 (4 O) 2.29 42.6 31.1 31.7 31.5 0.15", "Zn 44 (5 O, was 4 O) 2.36 11.1 -10.0 -10.4 -10.2 0.82", "O 145 (In2Zn2) 2.42 -2.27 -1.89 -1.79 -2.01 0.29", "Zn 58 (5 O, was 4 O) 2.76 -21.5 9.4 9.6 9.5 0.76", "Zn 51 (4 O) 2.80 23.9 22.4 22.7 22.7 0.22", "In 0 (6 O) 2.82 180 178 178 188 0.74", "Zn 64 (4 O) 2.85 -18.9 -20.0 -20.3 -21.0 0.70", "Zn 48 (4 O) 2.95 27.5 25.2 25.6 26.1 0.59", "O 103 (Zn4) 2.98 1.37 0.99 0.93 1.02 0.69", "O 157 (InZn3) 3.01 -2.50 -2.66 -2.60 -2.81 0.94", "O 131 (In3Zn) 3.18 1.45 -1.58 -1.53 -1.68 0.56", "O 134 (InZn3, was Zn3) 3.23 2.57 -1.97 -1.87 -2.07 0.25", "O 96 (GaZn2, was Zn3) 3.25 -2.54 4.01 3.76 4.16 0.46", "In 7 (5 O, was 6 O) 3.26 303 289 286 304 0.51", "O 147 (Zn3) 3.35 3.32 4.08 3.86 4.21 0.61", "O 76 (In2Zn) 3.36 -5.56 -5.20 -4.91 -5.46 0.76", "O 99 (GaZn3) 3.61 -3.48 -3.35 -3.28 -3.44 0.14", "Zn 38 (4 O) 3.75 13.7 16.1 16.5 16.5 0.20"]}, "run_times": ["r²SCAN ground state, with core levels and field gradients, in VASP, 2 runs (162 to 163 atoms): 449 to 588 s each on 16 vCPUs (AMD EPYC).", "LAK ground state, with core levels and field gradients, in VASP (163 atoms): 614 s on 16 vCPUs (Intel Xeon).", "HSE06 ground state, with core levels and field gradients, in VASP (163 atoms): 3,709 s on 16 vCPUs (AMD EPYC)."]}